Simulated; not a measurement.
{"formula": "Cs2Ac2ZrSe6", "space_group": "C2/m", "property": "Bader charges", "method": {"name": "r²SCAN+rVV10, with Bader's analysis of the density", "program": "our DFT code", "known_error": "In our tests on over 100 crystals, our DFT code's and VASP's mean charges of an element differed by 0.01 e in the median, and by about 0.3 e at most, in perchlorates, where our DFT code's match a calculation with all the electrons."}, "notes": ["A Bader charge is not an oxidation state: in a salt it's usually smaller, and in an alloy it also counts how the atoms share the space.", "Our own script averages the atoms' charges, and gives any maximum of the density on a bond between two like atoms of a non-metal or metalloid to those atoms.", "The values leave out spin–orbit coupling.", "The remaining notes are on the crystal's structure and ground state.", "The gap in r²SCAN+rVV10 is typically 20 to 30% too narrow, by our tests.", "With spin–orbit coupling a gap in r²SCAN+rVV10 is usually too narrow, so it needn't be nearer the real one than the gap without."], "structure": {"cell": {"a": 7.598, "b": 12.943, "c": 8.81, "beta": 107.26}, "sites": [["Cs", "4g", 0, 0.174, 0], ["Ac", "4h", 0, 0.334, 0.5], ["Zr", "2c", 0, 0, 0.5], ["Se", "4i", 0.2288, 0, 0.3124], ["Se", "8j", 0.2149, 0.149, 0.6884]], "relaxed_in": "r²SCAN+rVV10", "starting_structure": "a calculated one from the Alexandria database"}, "values": {"mean_charges_e": {"Cs": 0.8, "Ac": 1.99, "Zr": 2.1, "Se": -1.28}, "mean_basin_volumes_Å3": {"Cs": 39.7, "Ac": 26.1, "Zr": 13.9, "Se": 40.5}}, "ground_state": {"method": "r²SCAN+rVV10", "program": "our DFT code", "energy_above_hull_meV_per_atom": 68, "magnetic_order": "none"}, "notes_on_the_results": {"notes": ["The basins leave out 6% of the cell, where the density is under 0.001 electrons per bohr³."]}, "run_times": {"this_property": ["Our DFT code, r²SCAN+rVV10 single point with Bader charges (11 atoms, 100 k-points): 27 s on 16 vCPUs (Intel Xeon)."]}}